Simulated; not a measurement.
{"formula": "HoCoSi2", "space_group": "Cmcm", "property": "optical response and colour of a metal", "method": {"name": "r²SCAN", "program": "our DFT code", "known_error": "In our tests on 21 metals, its reflectance near 633 nm missed the measured one by 4 percentage points in the median, but by 19 to 28 in copper, TiN and AuAl₂, and in an earlier test by 38 in VN."}, "notes": ["The spectrum is that of independent particles, without local fields or spin–orbit coupling. The free electrons' damping isn't calculated, but taken as 0.1 eV. The transitions between bands are smeared by 0.1 eV, and their lifetimes, which would smooth peaks and dips, are left out.", "A reflectance is a flat surface's at normal incidence, and the colour is that of its mirror reflection in daylight. They and ε are means over polarisations. The film is free-standing and has that mean ε, and the sunlight is AM1.5G. The sphere is far smaller than the wavelength, and a value for a range is a mean over photon energy. The dip is the lowest clear local minimum from 390 to 750 nm, and its place is only rough.", "The 4f electrons of Ho are held in the core, so every transition from or to them is missing.", "The lowest plasmon is taken as the first energy at which ε₁ rises through zero with an ε₂ under 2, or under 5 if that zero is sharp. The strongest peak of energy loss can lie far higher. Over 8 eV ε₁ often grazes zero, so the plasmon can be many eV wide, and another zero could have counted. Its energy hasn't been tested against measurement.", "The remaining notes are on the crystal's structure and ground state.", "Ho is calculated as trivalent, with its 4f electrons held in the core, so their moment and levels are left out. Its PAW file is pslibrary's, regenerated with an added f projector that was set by agreement with VASP."], "values": {"unscreened_plasma_energy_of_free_electrons_eV": 4.78, "least_unscreened_plasma_energy_over_polarisations_eV": 2.79, "polarisation_of_plasmon_and_onset": "along c", "lowest_plasmon_eV": 17.58, "interband_onset_eV": null, "reflectance_percent": {"450 nm": 40, "550 nm": 39, "633 nm": 44, "650 nm": 46}, "permittivity_at_633_nm": {"ε1": 1.2, "ε2": 11}, "dip_in_reflectance": {"wavelength_nm": 570, "reflectance_percent": 38}, "interband_ε2": {"0.5 eV": 43, "0.75 eV": 33, "1 eV": 21, "1.25 eV": 16, "1.5 eV": 15, "2 eV": 10, "3 eV": 12, "5 eV": 9.5}, "colour_CIELAB": {"L*": 69, "a*": 2, "b*": 0, "C*": 2}, "sunlight_absorbed_by_an_opaque_piece_percent": 46, "daylight_through_a_10_nm_film_percent": 38, "width_of_hyperbolic_range_eV": 0.0, "absorption_of_a_small_sphere_in_water_um2_per_um3": {"400 to 700 nm": 17, "700 to 1350 nm": 7.9}, "mean_interband_ε2_from_800_to_2500_nm": 24}, "structure": {"cell": {"a": 3.986, "b": 16.16, "c": 3.938}, "sites": [["Ho", "4c", 0, 0.1087, 0.25], ["Co", "4c", 0, 0.3213, 0.25], ["Si", "4c", 0, 0.4573, 0.25], ["Si", "4c", 0, 0.7502, 0.25]], "relaxed_in": "r²SCAN", "starting_structure": "a measured one from the Crystallography Open Database"}, "ground_state": {"method": "r²SCAN", "program": "our DFT code", "energy_above_hull_meV_per_atom": 0, "magnetic_order_without_4f_moments": "none"}, "notes_on_the_results": {"notes": ["The free electrons' plasma energy is 4.78 eV (5.1 along a, 2.8 along b and 5.9 along c). The plasmon is given for light polarised along c, where the crystal conducts best. That polarisation's ε₁ first rises through zero at 2.11 eV, but with an ε₂ of 8.2 that is too damped to count as a plasmon. The lowest zero that is sharp, or has little loss, is the plasmon at 17.58 eV.", "Up to 8 eV, the mean ε₂ of the transitions between bands has a local peak of 14 at 3.4 eV. For light polarised along c, the ε₂ of the transitions between bands is already over 1 at 0.3 eV, the lowest energy that is looked at, so no onset is given. A clear window, in which it stays under 1 just above the plasmon, is looked for only where the plasmon lies under 5 eV.", "At 633 nm, by axis, ε is 0.34 + 9.2i along a, 6.0 + 15i along b and −2.9 + 8.8i along c. Depending on the polarisation, it reflects 40% along a, 44% along b and 48% along c, a contrast of 8 points.", "Between 0.5 and 5 eV, a small sphere of it in water absorbs with its most prominent peak at 2.01 eV, where its cross-section for each volume is 18 μm² per μm³ and ε is −2.0 + 8.5i for the polarisation that absorbs most. By 5 eV that cross-section has risen further, to 47. The sphere's plasmon needs ε₁ near −3.5 and a small ε₂.", "From 3.61 eV to 5.91 eV, ε₁ is negative for one polarisation and positive for another, and that is the widest of several such stretches. But to count as hyperbolic it has to be larger in size than ε₂ in both, and no such range is 0.05 eV wide. Within that stretch it comes nearest at 4.68 eV, where ε is 2.5 + 11i along a, −1.5 + 9.7i along b and 0.02 + 10i along c."]}, "run_times": {"this_property": ["Our DFT code, r²SCAN single point with independent-particle optics (8 atoms, 448 k-points, 59 empty bands): 30 min on 4 vCPUs (AMD EPYC)."]}}